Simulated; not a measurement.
{"property": "adsorption energy", "adsorbate": "Cl", "adsorbate_name": "chlorine atom", "adsorbate_formula": "Cl", "surface": "a free monolayer of WSe₂", "series": ["Adsorption of single atoms on a free monolayer of WSe₂, changing the element", "Adsorption of Cl on layered materials, changing the material"], "definition": "The energy of the slab with one adsorbate, less those of the relaxed clean slab and the free adsorbate, so that a negative one means binding. It has no zero-point, thermal or spin–orbit term.", "method": "Plane-wave PAW DFT, with a dipole correction and Gaussian smearing of 0.01 eV, extrapolated to none. r²SCAN+rVV10 relaxed the slabs at a cutoff of 570 eV with a shifted 2×2 mesh. rev-vdW-DF2, RPBE-D3, HSE06-D3 and ωB97M-V are self-consistent single points on those structures, at 510 eV (570 for ωB97M-V). D3 is the dftd3 library's, with zero damping for RPBE and Becke–Johnson damping for HSE06. The free adsorbate is in a box, at Γ. The DFT code's cutoffs are the middle of a smooth edge, and its single points have its search for lower electronic states. Its runs with the adsorbate are spin-polarised, with the total moment held.", "slab": "The sheet has the bulk crystal's lattice, and one atom is held so that it can't drift. Its cell has 32 Se and 16 W, and one adsorbate on one side, which is 0.66 per nm².", "search": "The learned potential PET-MAD with D3 proposed poses from 64 starts and 8 further moves. DFT took a few steps in 2 trials, and went on to relax 2. The search didn't look for reactions with the surface or for sites beneath it, which may lie lower. Starts were put in contact, so a barrier may lie between the gas and a structure here.", "known_errors": "Against 9 measured energies of hydrocarbons, N₂ and CO on graphite or graphene, r²SCAN+rVV10 passed our check. It missed them by 0.01 eV on average (3% of their mean), and changes between like cases by 0.02 eV (7%). The other methods' errors in the energies were 6% in rev-vdW-DF2 and 6% in RPBE-D3. None of those adsorbates had Cl, so this case counts as unchecked. In 76 adsorptions of molecules on silicon and, less often, its oxide and nitride, mostly weak ones, the mean differences from our values corrected to CCSD(T) were 8% (0.05 eV) for r²SCAN+rVV10, 10% for rev-vdW-DF2, 12% for ωB97M-V, 15% for RPBE-D3 and 17% for HSE06-D3. In 70 random cases, two searches that were at least as thorough as this one differed by over 0.05 eV in five (by up to 1.2 eV, or about 50%), and in a sixth only one of them found a minimum with the molecule whole. So a lower structure is missed in a few per cent or more. In 25 cases, 1.3 to 2 times the area moved the energy by 0.02 eV on average (1%), and 0.19 at most. In 27 cases on nine crystalline faces, a slab half as thick again moved it by 0.01 eV on average (1%) and 0.08 at most, but on rutile TiO₂(110) the thickness moved it by up to 0.3 eV (12%).", "adsorption_energy_eV": {"r²SCAN+rVV10": -0.98, "rev-vdW-DF2": -1.12, "RPBE-D3": -1.03, "HSE06-D3": -0.95, "ωB97M-V": -0.6}, "the_same_from_half_of_Cl2_eV": {"r²SCAN+rVV10": 0.33, "rev-vdW-DF2": 0.3, "RPBE-D3": 0.26, "HSE06-D3": 0.36, "ωB97M-V": 0.65}, "in_r²SCAN+rVV10": {"geometry": {"about": "A bond here is a distance within 0.4 Å of the sum of two covalent radii, or 0.3 Å with H.", "binding": "It is bonded to 1 Se of the surface.", "bonds_to_the_surface": {"adsorbate Cl to surface Se (which had bonds to 3 W)": {"ang": [2.57], "bond_index_ICOBI": [0.37]}}, "height_of_its_lowest_Cl_over_the_outermost_Se_ang": 2.44, "largest_move_in_the_slab_but_for_H_ang": {"Se": 0.06}, "shortest_distance_to_its_periodic_images_ang": 13.2}, "parts_of_the_energy_eV": {"straining_the_slab": 0.02, "joining_the_two_in_those_shapes": -1.0}, "rVV10's_term_within_the_whole_eV": -0.12, "bader_charges_e": {"net_on_the_adsorbate's_atoms": -0.4, "at_its_closest_bonds_before_and_after": {"surface Se (which had bonds to 3 W)": [-0.59, -0.4]}}, "shift_of_the_vacuum_level_on_adsorption_eV": 0.53, "moments_muB": {"free_adsorbate": 1.0, "clean_slab": 0.0, "slab_with_the_adsorbate": 1.0, "of_which_on_the_adsorbate_by_hirshfeld": 0.46, "largest_on_an_atom_of_the_slab": {"Se": 0.19}}, "vibrations": {"about": "Harmonic and unscaled. The slab is fixed but for atoms bonded to the adsorbate (unless 6.5 or more times as heavy as their partner), so some modes are partly the slab's. The zero-point change is with all of it fixed. The adsorbed list has only modes with over 12% of their kinetic energy on the adsorbate. Modes against the surface are rough, and those under 100 cm⁻¹ aren't listed.", "adsorbed_per_cm": [247], "change_of_zero_point_energy_on_adsorption_eV": 0.01}, "structure": {"about": "In Å, from the slab's nearest atom, with z along the outward normal.", "cell_ang": [[13.2, 0.0, 0.0], [-6.6, 11.431, 0.0], [0.0, 0.0, 20.0]], "adsorbate": ["Cl 0.02 0.62 2.50"], "nearest_atoms_of_the_slab": ["Se 0.00 0.00 0.00", "Se 1.65 2.86 0.06", "Se -1.65 2.86 0.06", "Se 3.30 -0.01 0.06", "Se -3.30 -0.01 0.06", "W 1.66 0.96 -1.61", "W -1.66 0.96 -1.61", "Se 1.65 -2.87 0.06", "Se -1.66 -2.87 0.06", "W 0.00 -1.93 -1.61"]}}, "orbital_levels_from_the_vacuum_eV": {"about": "A thin slab's edges differ from a thick crystal's, and may be those of either face. An empty level within 1.2 eV of the vacuum is left out.", "r²SCAN+rVV10": {"clean_slab_over_the_whole_zone": {"highest_filled": -5.35, "lowest_empty": -3.65}, "free_adsorbate": {"highest_filled": -8.41, "lowest_empty": -7.13}, "clean_slab_on_the_mesh": {"highest_filled": -5.4, "lowest_empty": -3.58}, "with_the_adsorbate_on_the_mesh": {"highest_filled": -5.92, "lowest_empty": -5.39, "shares_of_those_on_the_adsorbate": [0.0, 0.41]}}, "HSE06": {"clean_slab_over_the_whole_zone": {"highest_filled": -5.48, "lowest_empty": -3.44}, "free_adsorbate": {"highest_filled": -9.18, "lowest_empty": -6.64}, "clean_slab_on_the_mesh": {"highest_filled": -5.54, "lowest_empty": -3.36}, "with_the_adsorbate_on_the_mesh": {"highest_filled": -6.03, "lowest_empty": -5.13, "shares_of_those_on_the_adsorbate": [0.0, 0.43]}}}, "runs_below": "They are those on the slab with its adsorbate, and any that ran out of memory. The references' had like inputs, and are left out with their warnings. The first steps were stopped after six on purpose, which the DFT code can call a failure.", "run_times": ["search for poses with the learned potential PET-MAD-S 1.6.0 and D3 (49 atoms): 151 s on 16 vCPUs (AMD EPYC).", "r²SCAN+rVV10 first steps from several poses in the DFT code (49 atoms): 552 s on 8 vCPUs (AMD EPYC).", "r²SCAN+rVV10 relaxation, 2 runs (49 atoms): 124 to 307 s each on 8 vCPUs (AMD EPYC).", "r²SCAN+rVV10 forces at displaced structures, for vibrations, in the DFT code (49 atoms): 1,563 s on 8 vCPUs (AMD EPYC).", "r²SCAN+rVV10 single point (49 atoms): 634 s on 8 vCPUs (AMD EPYC).", "rev-vdW-DF2 and RPBE single points (49 atoms): 409 s on 8 vCPUs (AMD EPYC).", "HSE06 single point (49 atoms): 36 s on one H200.", "ωB97M-V single point (49 atoms): 135 s on one H200."]}